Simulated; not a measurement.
{"formula": "Cr3N2", "space_group": "C2/m", "property": "band gap", "method": {"name": "HSE06, without phonons or spin–orbit coupling", "program": "dft", "known_error": "In our tests HSE06 left no gap in two magnets that are measured to have one of about 1 eV or more."}, "notes": ["The calculation keeps the crystal's symmetry, so it could miss a gap that needs orbitals or charges to order, or atoms to pair.", "The remaining notes are on the crystal's structure and ground state.", "r²SCAN can give a metal moments that are too large, or that the real one lacks, and can choose the wrong order.", "r²SCAN puts the magnetic metals Cr, Fe and Co too low in energy beside many of their compounds, so this crystal's energy above the hull may be too high."], "structure": {"cell": {"a": 13.647, "b": 2.843, "c": 7.723, "beta": 104.27}, "sites": [["Cr", "2a", 0, 0, 0], ["Cr", "4i", 0.0444, 0, 0.6663], ["Cr", "4i", 0.3046, 0, 0.3922], ["Cr", "4i", 0.3295, 0, 0.065], ["Cr", "4i", 0.367, 0, 0.7256], ["N", "4i", 0.1104, 0, 0.4662], ["N", "4i", 0.1991, 0, 0.1481], ["N", "4i", 0.4793, 0, 0.1705]], "relaxed_in": "r²SCAN", "starting_structure": "a calculated one from the Alexandria database"}, "values": {"band_gap_eV": 0.0}, "ground_state": {"method": "r²SCAN", "program": "dft", "energy_above_hull_meV_per_atom": 265, "band_gap_eV": 0.0, "magnetic_order": "antiferromagnetic"}, "notes_on_the_results": {"notes": ["HSE06's result is from a start with a U on the d or f orbitals (but none in the result), which ends 2 meV per atom below the usual start, with no atom moved.", "The remaining notes are on the crystal's structure and ground state.", "Another structure of this formula, one from the Materials Project in space group I4/mmm, lies 182 meV per atom below the crystal."]}, "run_times": {"this_property": ["HSE06 single point with band energies, 2 runs (30 atoms, 60 k-points, bands at 11 k-points, spin-polarised): 79 to 82 s each on 32 vCPUs (AMD EPYC).", "PBEsol+U single point, 4 runs (30 atoms, 12 k-points, spin-polarised): 13 to 17 s each on 4 vCPUs (AMD EPYC), summing to 61 s.", "PBEsol+U search for the lowest filling of the orbitals (30 atoms, 12 k-points, spin-polarised, light settings): 4.8 min on 4 vCPUs (AMD EPYC).", "HSE06 single point (30 atoms, 60 k-points, spin-polarised): 93 s on 16 vCPUs (AMD EPYC).", "Together these used 2.2 vCPU-hours."]}}